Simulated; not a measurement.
{"series": "CCH2CH2CCCH2CHC*, on the clean faces of conductors", "what_changes": "the face", "about": "These values are gathered from the members' own records, and the series may have further members that aren't given here. A pair of members is compared in the methods that have both. The methods disagree on it if two put it in opposite orders, each by more than any stated margin, and it's otherwise too close to tell if one is within that margin. Signs are counted likewise. A percentage is null where the mean size is within the margin. Agreement between methods doesn't show that they're right.", "quantities": [{"quantity": "the energy of 8 CH4(g) → CCH2CH2CCCH2CHC* + 12.5 H2(g), in eV", "methods_and_checks": ["Plane-wave PAW DFT. rev-vdW-DF2 made the structures and vibrations, from starts that learned potentials proposed, and r²SCAN+rVV10, optB88-vdW and RPBE are single points on those structures. optB88-vdW is close kin to rev-vdW-DF2, so their agreement shows little, and RPBE has no dispersion, so it binds large fragments too weakly. A star marks what is adsorbed. Each fragment is alone in its cell on a clean face, where a film that grows is crowded and rough. Energies are electronic, with no zero-point energy unless they say so. Against 9 binding energies of H, O and small molecules on Ru, Rh and Ir, derived from measurements, the mean absolute error was 0.33 eV (29% of the mean size) in rev-vdW-DF2, 0.49 (43%) in r²SCAN+rVV10, 0.33 (29%) in optB88-vdW and 0.29 (25%) in RPBE. In rev-vdW-DF2, all of them were too strong. RPBE's error is mostly that of NH₃ and two alkanes, which it binds too weakly or not at all. In rev-vdW-DF2, 7 differences between them of over 0.2 eV (0.61 on average) were 25% off, and 100% had the right sign. So rev-vdW-DF2 missed our pass mark (0.2 eV and 25%, with differences under 50% off and 85% right in sign). Trends between faces are barely tested. No measured case had a halogen, a precursor or a large ligand, or was on Mo or a compound."], "members": [{"member": "Ir(111)", "rev-vdW-DF2": 6.17, "r²SCAN+rVV10": 6.78, "optB88-vdW": 6.43, "RPBE": 9.05}, {"member": "Ir(211)", "rev-vdW-DF2": 6.05, "r²SCAN+rVV10": 6.68, "optB88-vdW": 6.27, "RPBE": 8.65}, {"member": "Ru(0001)", "rev-vdW-DF2": 6.12, "r²SCAN+rVV10": 6.91, "optB88-vdW": 6.33, "RPBE": 9.03}], "agreement": {"margin": 0.05, "all methods but RPBE": {"on_each_member's_sign": {"agree": 3, "disagree": 0}, "on_each_pair's_order": {"agree": 2, "disagree": 1}}, "all methods": {"on_each_member's_sign": {"agree": 3, "disagree": 0}, "on_each_pair's_order": {"agree": 2, "disagree": 1}}, "r²SCAN+rVV10 against rev-vdW-DF2": {"on_each_member's_sign": {"agree": 3, "disagree": 0}, "on_each_pair's_order": {"agree": 2, "disagree": 0, "too_close_to_tell": 1}, "mean_difference": 0.677, "mean_absolute_difference_as_percent_of_the_mean_size": 11.1, "mean_absolute_difference_in_changes_between_members_as_percent_of_their_mean_size": 150.0}, "optB88-vdW against rev-vdW-DF2": {"on_each_member's_sign": {"agree": 3, "disagree": 0}, "on_each_pair's_order": {"agree": 2, "disagree": 0, "too_close_to_tell": 1}, "mean_difference": 0.23, "mean_absolute_difference_as_percent_of_the_mean_size": 3.8, "mean_absolute_difference_in_changes_between_members_as_percent_of_their_mean_size": 41.7}, "RPBE against rev-vdW-DF2": {"on_each_member's_sign": {"agree": 3, "disagree": 0}, "on_each_pair's_order": {"agree": 2, "disagree": 0, "too_close_to_tell": 1}, "mean_difference": 2.8, "mean_absolute_difference_as_percent_of_the_mean_size": 45.7, "mean_absolute_difference_in_changes_between_members_as_percent_of_their_mean_size": 258.3}}}]}